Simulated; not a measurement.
{"formula": "PaWO4", "space_group": "I-4m2", "property": "relaxed structure and formation energy", "method": {"name": "r²SCAN+U (U = 3 eV on W)", "program": "dft", "known_error": "On oxides and halides with a U in our tests, it missed measured formation enthalpies by 0.03 eV per atom and volumes by 1% on average."}, "notes": ["The values with spin–orbit coupling rest on a further run, with no atom moved and the spins started along c. All the others leave it out.", "The hull is built from a list of measured and predicted phases of these elements, in the same method. Most of those were relaxed by a learned potential and then loosely by DFT, which in a few left the potential's cell as it was.", "The energies of the metals with a U, and of O₂, F₂ and Cl₂, each have a shift that is fitted to measured formation enthalpies.", "A label such as O1 counts that element's sites, in the structure's order.", "The formation energy is relative to tetragonal Pa, W's fitted energy and O₂'s fitted energy.", "Our list of phases has no other structure of this formula, so none was compared.", "Few compounds of Pa have been made, so a missing competing phase is likelier than usual.", "Protactinium has no stable isotope, so this crystal is radioactive.", "Its gap is called direct or indirect in the zone of the magnetic cell, which is twice as large as the crystal's primitive cell and folds its bands.", "The formation energy isn't corrected for spin–orbit coupling.", "The gap in r²SCAN+U may be too narrow, but a U on Mo or W can also open a gap in a crystal that is really a metal.", "The magnetic orders were compared without spin–orbit coupling, which is strong on W, and can change which is lowest.", "r²SCAN+U can choose the wrong magnetic order, or give one to a crystal that really has none."], "caution": "Some of these results are doubtful; see the notes after them.", "structure": {"cell": {"a": 4.284, "c": 10.063}, "sites": [["Pa", "2a", 0, 0, 0], ["W", "2c", 0, 0.5, 0.25], ["O", "4e", 0, 0, 0.2169], ["O", "4f", 0, 0.5, 0.0395]], "relaxed_in": "r²SCAN+U (U = 3 eV on W)", "before_relaxation": {"source": "a calculated one from the Alexandria database", "space_group": "I-4m2", "cell": {"a": 4.338, "c": 10.329}, "sites": [["Pa", "2a", 0, 0, 0], ["W", "2c", 0, 0.5, 0.25], ["O", "4e", 0, 0, 0.2099], ["O", "4f", 0, 0.5, 0.0391]]}}, "values": {"formation_energy_eV_per_atom": -2.833, "energy_above_hull_meV_per_atom": 219, "band_gap_eV": 1.52, "gap_is_direct": true, "least_direct_gap_eV": 1.52, "density_g_per_cm3": 8.61, "volume_Å3_per_atom": 15.39, "magnetic_order": "antiferromagnetic", "kind_of_order_is_decided_in_this_method": true, "net_moment_μB_per_formula_unit": 0.0, "band_gap_with_spin_orbit_eV": 1.34, "dimensions_of_bonding": 3, "is_polar": false, "nearest_neighbours_Å": {"W–O": 2.12, "Pa–O": 2.18}, "neighbours": {"Pa": "6 O at 2.18 Å [PaO₆ octahedron, angles 79 to 101°]", "W": "6 O (2 at 2.12 and 4 at 2.17 Å) [WO₆ octahedron, angles 81 to 99°]", "O1": "2 W at 2.17 Å and 1 Pa at 2.18 Å", "O2": "1 W at 2.12 Å and 2 Pa at 2.18 Å"}, "shortest_distances_of_other_pairs_Å": {"Pa–W": 3.3}, "lowest_mixture_of_other_formulas": [{"formula": "Pa2O5", "space_group": "R-3m", "share_of_atoms": 0.583, "formation_energy_eV_per_atom": -3.954, "structure_is_from": "our own calculations"}, {"formula": "WO2", "space_group": "P4_2/mnm", "share_of_atoms": 0.375, "formation_energy_eV_per_atom": -1.988, "structure_is_from": "the Materials Project"}, {"formula": "W", "share_of_atoms": 0.042}], "energy_above_that_mixture_meV_per_atom": 219}, "notes_on_the_results": {"notes": ["DFT reaches this structure both by itself and after a learned potential has taken the relaxation's first steps. No distortion of lower symmetry was looked for, except any that an order of spins or orbitals brings, so the crystal may be unstable against one.", "Through its 6 O, Pa shares edges with 4 W, and corners with 4 Pa (Pa–O–Pa 159°). Through its 6 O, W shares edges with 4 Pa, and corners with 4 W (W–O–W 162°).", "The lowest calculated mixture of competing phases rests on the fitted energy of W, with which that metal's compounds are usually off by 0.1 eV for each of its atoms, and seldom by over 0.3. Alloys and other metal-rich compounds of W are left out in r²SCAN+U, and one of them might lower the mixture.", "Occupations of the d shells' natural orbitals, out of 1 for each spin, with U = 3 eV on W: W, majority 0.95, 0.93 × 2, 0.28, 0.25 and minority 0.25, 0.24, 0.12, 0.10 × 2."]}, "run_times": {"relaxation_and_ground_state": ["The learned potential PET-MAD, first guess at the structure, which DFT may not use (6 atoms): 13 s on 4 vCPUs (Intel Xeon).", "r²SCAN+U single point, 14 runs: from 10 s (6 atoms, 128 k-points, light settings) to 2.4 min (12 atoms, 192 k-points, spin-polarised) on 4 vCPUs (Intel Xeon), summing to 11 min.", "r²SCAN+U single point (24 atoms, 64 k-points, spin-polarised, light settings): 65 s on 16 vCPUs (Intel Xeon).", "r²SCAN+U search for the lowest filling of the orbitals (6 atoms, 32 k-points, spin-polarised, light settings): 22 s on 4 vCPUs (Intel Xeon).", "r²SCAN+U relaxation, 3 runs (spin-polarised): from 65 s (12 atoms, 60 k-points, 6 steps) to 1.8 min (6 atoms, 512 k-points, 8 steps) on 16 vCPUs (Intel Xeon), summing to 4.1 min.", "r²SCAN+U relaxation, 3 runs (6 atoms): from 54 s (200 k-points, 7 steps) to 68 s (512 k-points, 5 steps) on 4 vCPUs (Intel Xeon), summing to 3.0 min.", "r²SCAN+U single point with band energies, 2 runs (12 atoms, 192 k-points, spin-polarised): 32 s (bands at 22 k-points) and 49 s (bands at 64 k-points) on 16 vCPUs (Intel Xeon).", "r²SCAN+U single point with band energies (12 atoms, 36 k-points, bands at 12 k-points, spin-polarised): 51 s on 4 vCPUs (Intel Xeon).", "r²SCAN+U+SOC single point with band energies, 2 runs (12 atoms, 36 k-points): 48 s (bands at 12 k-points) and 3.8 min (with a search for the band edges over many further k-points) on 16 vCPUs (Intel Xeon).", "Together these used 4.0 vCPU-hours."]}}